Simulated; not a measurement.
{"formula": "BaPbTeO6", "space_group": "P312", "property": "band gap", "method": {"name": "HSE06, without phonons or spin–orbit coupling, but for the values that name the coupling", "program": "dft", "known_error": "In our tests on 150 semiconductors to which it gave 1 to 4 eV, HSE06 missed the measured gap by 0.3 eV on average, and was up to about 1 eV too narrow in ionic ones."}, "notes": ["HSE06's band edges were sought on its k-mesh, at points where the ground state's bands lie at or near their edges, and where its own levels pointed to a narrower gap. So a place that symmetry doesn't fix is usually taken from those bands, and is only rough.", "The change that spin–orbit coupling makes to the gap is from HSE06 made self-consistent with it.", "Coordinates of k are in the reciprocal axes of the conventional cell."], "values": {"band_gap_eV": 3.37, "gap_type": "indirect", "valence_top_at": "near k = (0.66, −0.32, 0.24)", "conduction_bottom_at": "Γ", "least_direct_gap_eV": 3.4, "least_direct_gap_at": "Γ", "band_gap_with_spin_orbit_eV": 3.37, "least_direct_gap_with_spin_orbit_eV": 3.41}, "structure": {"cell": {"a": 5.497, "c": 5.728}, "sites": [["Ba", "1a", 0, 0, 0], ["Pb", "1d", "1/3", "2/3", 0.5], ["Te", "1f", "2/3", "1/3", 0.5], ["O", "6l", 0.3952, 0.0318, 0.6971]], "relaxed_in": "r²SCAN", "starting_structure": "a calculated one, made by putting other elements into a structure from the Materials Project or the Crystallography Open Database and relaxing it with the learned potential PET-OMat"}, "ground_state": {"method": "r²SCAN", "program": "dft", "energy_above_hull_meV_per_atom": 0, "band_gap_eV": 2.37, "band_gap_with_spin_orbit_eV": 2.38, "magnetic_order": "none"}, "run_times": {"this_property": ["HSE06 single point with band energies, 2 runs (9 atoms): 10 s (3×3×3 k-mesh, bands at 1 k-point) and 32 s (81 k-points, bands at 5 k-points) on 16 vCPUs (Intel Xeon).", "HSE06+SOC single point with band energies (9 atoms, 3×3×3 k-mesh, bands at 1 k-point): 34 s on 16 vCPUs (AMD EPYC).", "Together these used 20 vCPU-minutes."]}}